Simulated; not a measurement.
{"formula": "Mg2ZnAl", "space_group": "Amm2", "property": "relaxed structure and formation energy", "method": {"name": "r²SCAN", "program": "dft", "known_error": "On alloys and other crystals with few anions or none in our tests, it missed measured formation enthalpies by 0.05 eV per atom and volumes by 1.5% on average. Its competing phases and elements may have used any of our builds. Put on one zero, their energies agreed within 0.13 meV per atom in nine of ten, but about one magnetic run in fifty ended in another state."}, "notes": ["A learned potential took the relaxation's first steps, and DFT finished it. No distortion of lower symmetry was looked for, except any that an order of spins or orbitals brings, so the crystal may be unstable against one.", "The hull is built from a list of measured and predicted phases of these elements, in the same method. Most of those were relaxed by a learned potential and then loosely by DFT, which in a few left the potential's cell as it was.", "The states at the Fermi level are averaged over about 0.1 eV.", "A label such as Mg1 counts that element's sites, in the structure's order.", "The formation energy is relative to hcp Mg, hcp Zn and fcc Al.", "Our list of phases has no other structure of this formula, so none was compared."], "structure": {"cell": {"a": 4.353, "b": 3.196, "c": 10.716}, "sites": [["Mg", "2a", 0, 0, 0], ["Mg", "2b", 0.5, 0, 0.3332], ["Zn", "2a", 0, 0, 0.7367], ["Al", "2b", 0.5, 0, 0.603]], "relaxed_in": "r²SCAN", "before_relaxation": {"source": "a calculated one from the Alexandria database", "space_group": "Amm2", "cell": {"a": 4.556, "b": 3.119, "c": 10.735}, "sites": [["Mg", "2a", 0, 0, 0], ["Mg", "2b", 0.5, 0, 0.3334], ["Zn", "2a", 0, 0, 0.7345], ["Al", "2b", 0.5, 0, 0.6021]]}}, "values": {"formation_energy_eV_per_atom": -0.032, "energy_above_hull_meV_per_atom": 43, "cohesive_energy_eV_per_atom": 2.15, "band_gap_eV": 0.0, "states_at_fermi_level_per_eV_per_atom": 0.33, "unenhanced_sommerfeld_coefficient_mJ_per_K2_per_mol_of_atoms": 0.79, "density_g_per_cm3": 3.14, "volume_Å3_per_atom": 18.63, "magnetic_order": "none", "dimensions_of_bonding": 3, "is_polar": true, "nearest_neighbours_Å": {"Zn–Al": 2.61, "Mg–Zn": 2.82, "Mg–Al": 2.89}, "neighbours": {"Mg1": "3 Zn (1 at 2.82 and 2 at 3.00 Å), 4 Al at 2.92 Å and 6 Mg (2 at 3.20 and 4 at 3.24 Å)", "Mg2": "3 Al (1 at 2.89 and 2 at 2.94 Å), 4 Zn at 2.89 Å and 6 Mg (2 at 3.20 and 4 at 3.24 Å)", "Zn": "2 Al at 2.61 Å, 7 Mg (1 at 2.82, 4 at 2.89 and 2 at 3.00 Å) and 2 Zn at 3.20 Å", "Al": "2 Zn at 2.61 Å (113° apart), 7 Mg (1 at 2.89, 4 at 2.92 and 2 at 2.94 Å) and 2 Al at 3.20 Å"}, "lowest_mixture_of_other_formulas": [{"formula": "Mg3Zn2Al", "space_group": "Fd-3m", "share_of_atoms": 0.75, "formation_energy_eV_per_atom": -0.094, "structure_is_by_analogy": true}, {"formula": "Mg3Al2", "space_group": "P4_132", "share_of_atoms": 0.156, "formation_energy_eV_per_atom": -0.018, "structure_is_from": "OQMD"}, {"formula": "MgAl2", "space_group": "P6_3/mmc", "share_of_atoms": 0.094, "formation_energy_eV_per_atom": -0.012, "structure_is_from": "the Materials Project"}], "energy_above_that_mixture_meV_per_atom": 43}, "notes_on_the_results": {"notes": ["The relaxed crystal is itself among the listed phases, one from Alexandria.", "No moments survive from a start with parallel spins."]}, "run_times": {"relaxation_and_ground_state": ["The learned potential PET-MAD, first guess at the structure, which DFT may not use (4 atoms): 19 s on 4 vCPUs (AMD EPYC).", "r²SCAN single point, 3 runs (4 atoms): from 6 s (480 k-points, light settings) to 10 s (480 k-points, spin-polarised, light settings) on 4 vCPUs (AMD EPYC), summing to 24 s.", "r²SCAN relaxation (4 atoms, 560 k-points, 7 steps): 15 s on 4 vCPUs (AMD EPYC).", "r²SCAN relaxation (4 atoms, 3,000 k-points, 7 steps): 20 s on 16 vCPUs (AMD EPYC).", "r²SCAN single point with band energies (4 atoms, 576 k-points, bands at 490 k-points): 16 s on 4 vCPUs (AMD EPYC).", "Together these used 10 vCPU-minutes."]}}